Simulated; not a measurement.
{"formula": "BiCr2WO8", "space_group": "Cmmm", "property": "electric field gradients and quadrupole couplings", "method": {"name": "r²SCAN+U (U = 1 eV on Cr and 3 eV on W)", "program": "dft", "known_error": "In our tests on 74 crystals, none a known magnet or with a U, 83 quadrupole couplings lay typically 10% from the measured ones, but small ones can be far off, and in four salts with nearly degenerate d orbitals Fe's Mössbauer splittings were mostly 1.6 to 3 times too large."}, "notes": ["The gradients are for atoms at rest. Vzz is the tensor's principal value of largest size. A coupling is the size of eQVzz/h, for the isotope's tabulated quadrupole moment Q (Stone, IAEA, INDC(NDS)-0833, 2021, and for Bi arXiv:2503.19488). A site's number counts its element's sites in the structure's order. The gradients are calculated with harder PAW data than usual, which can change the gradients at elements other than Bi by about a tenth.", "Spin–orbit coupling is left out, which can move the gradients at and beside Bi and W. In our tests it moved some heavy elements' by next to nothing, and Bi's in Bi₂Se₃ by over half.", "The remaining notes are on the crystal's structure and ground state.", "r²SCAN+U can choose the wrong magnetic order, or give one to a crystal that really has none."], "caution": "Some of these results are doubtful; see the notes after them.", "values": {"sites": {"Bi": {"Vzz_1e21_V_per_m2": -47.0, "asymmetry": 0.19, "Vzz_axis": "along a (towards a neighbouring O)", "isotope": "209Bi", "quadrupole_coupling_size_MHz": 479, "highest_NQR_line_MHz": 79.6}, "Cr": {"Vzz_1e21_V_per_m2": 1.81, "asymmetry": 0.11, "isotope": "53Cr", "quadrupole_coupling_size_MHz": 6.57, "highest_NQR_line_MHz": 3.29}, "W": {"Vzz_1e21_V_per_m2": 4.32, "asymmetry": 0.92}, "O1": {"Vzz_1e21_V_per_m2": -10.3, "asymmetry": 0.93, "isotope": "17O", "quadrupole_coupling_size_MHz": 6.38, "highest_NQR_line_MHz": 1.71}, "O2": {"Vzz_1e21_V_per_m2": -5.91, "asymmetry": 0.15, "isotope": "17O", "quadrupole_coupling_size_MHz": 3.66, "highest_NQR_line_MHz": 1.09}, "O3": {"Vzz_1e21_V_per_m2": -6.77, "asymmetry": 0.64, "isotope": "17O", "quadrupole_coupling_size_MHz": 4.19, "highest_NQR_line_MHz": 1.18}}}, "structure": {"cell": {"a": 6.545, "b": 6.583, "c": 6.367}, "sites": [["Bi", "2a", 0, 0, 0], ["Cr", "4l", 0, 0.5, 0.2575], ["W", "2d", 0, 0, 0.5], ["O", "4g", 0.3256, 0, 0], ["O", "4h", 0.2971, 0, 0.5], ["O", "8n", 0, 0.2005, 0.282]], "relaxed_in": "r²SCAN+U (U = 1 eV on Cr and 3 eV on W)", "starting_structure": "a calculated one from the Alexandria database"}, "ground_state": {"method": "r²SCAN+U", "program": "dft", "energy_above_hull_meV_per_atom": 122, "magnetic_order": "ferrimagnetic", "kind_of_order_is_decided_in_this_method": false}, "notes_on_the_results": {"notes": ["By Löwdin's projections, Bi's p orbital along the axis of Vzz holds 0.56 electrons, and the two across it 0.50 each on average. These counts move charge from anions to cations, so they compare only between sites with like neighbours, and to about 0.03 electron. In our tests an imbalance of under 0.2 electron followed the gradient poorly.", "At Cr, W, O1, O2 and O3, a coarser mesh of k-points may change the gradient by up to a quarter, or by 0.04 × 10²¹ V/m² where it is small.", "The gradients are those of the magnetic state, whose order, uneven filling of the orbitals or slight distortion can give a site a gradient or an asymmetry that the structure's symmetry forbids. Where it makes a site's atoms differ, the largest is given. Vzz runs from −47.0 to −31.8 at Bi, from +1.73 to +1.81 at Cr, from −10.3 to −8.5 at O1 and from −6.77 to −5.40 at O3. An NQR line leaves out the hyperfine field of that order, which would split it.", "Where the asymmetry is near 1, Vzz's sign and axis say little.", "The remaining notes are on the crystal's structure and ground state.", "The magnetic order is undecided, since the lowest states are too close to rank with confidence.", "In its magnetic order, a distortion shifts atoms by up to 0.05 Å, which is averaged out in the structure that is given.", "The electrons with a U may settle in several states, and this is the lowest that a search found in this cell.", "The crystal comes out as a metal with its U, which suits insulators: a U favours moments, and an order of charges or orbitals that would open a gap can be missed."]}, "run_times": {"this_property": ["r²SCAN+U single point with electric field gradients, 2 runs (24 atoms, spin-polarised, 800 eV cutoff): 2.2 min (324 k-points) and 5.2 min (726 k-points) on 16 vCPUs.", "r²SCAN+U single point (24 atoms, 384 k-points, spin-polarised): 74 s on 16 vCPUs (AMD EPYC).", "Together these used 2.3 vCPU-hours."]}}